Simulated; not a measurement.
{"material": "CuTe", "space_group": "Pmmn (59)", "method": "Plane-wave PAW DFT in our DFT code, on a perfect, fully ordered crystal, which may really be disordered, or stable only at another pressure or temperature. The main method, r²SCAN, relaxed it at 0 K within its space group, and searched its primitive cell for a lower electronic or magnetic state. Its Fermi surface is in r²SCAN, PBEsol, LAK (the meta-GGA of Lebeda, Aschebrock and Kümmel), HSE06 and r²SCAN with spin–orbit coupling, all from that structure and any moments, with no further search. Spin–orbit coupling is left out unless it's named. The interpolated bands were cut into sheets at a row of energies, for a thermal mean at 295 K, and Chambers's formula was summed over the electrons' semiclassical orbits on them, without magnetic breakdown. Except in any section on phonons, the scattering isn't calculated. Every state is assumed to have either the same mean free path λ or the same relaxation time, whose size then cancels from the weak-field Hall coefficient. The Hall tensors for assumed scattering in r²SCAN, PBEsol, LAK, HSE06 and r²SCAN with spin–orbit coupling, at 295 and 0 K, and any bands' parts of them, come instead from further runs, in which our own code summed the weak-field limit of Chambers's formula over the sheets' triangles, with no orbits. Those sheets were cut at the usual accuracy.", "definitions": "The Hall tensor R is that of E = (R B) × J, and is negative for electrons. Its mean is a third of its trace. The Hall density is 1/|eR|, from that mean, and counts the carriers only for a single round pocket. ρλ is the resistivity times an equal path, and its mean is that of the mean conductivity. The Hall mobility is the size of the mean R over the mean resistivity, so in an anisotropic metal it mixes directions. It's left out where the anisotropy is extreme, or puts it above the mobility for every choice of axes. The ballistic conductance is per area of the named plane. x lies along a, y in the plane of a and b, and z at right angles to both.", "tests": "Our tests, as shares of a Hall tensor's largest component (or of 0.5e-10 m³/C, if that is more), for assumed scattering: in the main method, finer meshes and sheets moved about 4,000 metals' tensors at 0 K by a median 0.3%, about one in 100 by over 10%, and the worst by 56%. Our own sum over the triangles stands in for the orbits where the usual sheets failed, where ρλ differs over tenfold between directions, or where the tensors at 0 and 295 K lie very far apart. In PBEsol, VASP with BoltzTraP2 repeated 131 cells of up to 8 atoms within a median 2.5% for equal paths and 5% for equal times, though a tenth were over about 20% off, and the worst 73%. The finer settings moved the mean transverse magnetoresistance at 100 T nm by a median 0.3% of itself and up to 20%, where it's over 0.001%. HSE06's k-mesh is twice as coarse as the others', and neither it nor the phonons' meshes were tested.", "lab_check": "Our Hall coefficients missed their lab check, which was fixed beforehand for equal paths. In 15 nonmagnetic compounds at room temperature, two of them silicides and none an aluminide, the main method's differed from the measured ones by a median 59%, with one sign wrong, and 5 of 14 elements' signs were wrong too. For equal times the compounds' differed by 57%, with no sign wrong. With the phonons' own scattering they differed by 39%, with no sign wrong, in the 14 that gave a value. Most of the measurements are of films or were read off figures, and three doubtful ones were left out. Other studies of three of our worst misses, which we looked for only afterwards, differ from those used by up to tenfold and lie nearer to ours, so these figures may overstate our errors up to twofold.", "doubts": ["Dispersion may matter to its structure, and was left out, so any weakly bound layers or chains may lie too far apart.", "Some of these results are doubtful; see the notes after them."], "with_the_phonons'_scattering": {"method": "The linearised Boltzmann equation was solved at 295 K, at each functional's own 0 K lattice and without spin–orbit coupling, with harmonic phonons and their couplings from density-functional perturbation theory. It leaves out thermal expansion, anharmonicity, defects and all other scattering. The mean free path is ρλ over the resistivity, averaged over three axes.", "no_result": {"r²SCAN": "Its harmonic phonons have imaginary modes, of up to 4.5i meV, beside which the scattering has no converged value.", "PBEsol": "Its harmonic phonons have imaginary modes, of up to 1.7i meV, beside which the scattering has no converged value.", "RPBE": "Its harmonic phonons have imaginary modes, of up to 4.9i meV, beside which the scattering has no converged value."}}, "Hall_coefficient_at_295_K_for_assumed_scattering_1e-10_m3_C": {"r²SCAN": {"equal_mean_free_paths": {"field along a": -1.25, "field along b": -2.81, "field along c": 1.03, "mean": -1.01}, "equal_relaxation_times": {"field along a": -3.86, "field along b": -4.3, "field along c": 1.21, "mean": -2.32}}, "PBEsol": {"equal_mean_free_paths": {"field along a": -1.97, "field along b": -3.96, "field along c": 1.04, "mean": -1.63}, "equal_relaxation_times": {"field along a": -7.29, "field along b": -6.0, "field along c": 1.2, "mean": -4.03}}, "LAK": {"equal_mean_free_paths": {"field along a": -1.03, "field along b": -2.44, "field along c": 1.03, "mean": -0.81}, "equal_relaxation_times": {"field along a": -2.81, "field along b": -3.66, "field along c": 1.22, "mean": -1.75}}, "HSE06": {"equal_mean_free_paths": {"field along a": -0.912, "field along b": -2.07, "field along c": 1.01, "mean": -0.656}, "equal_relaxation_times": {"field along a": -0.889, "field along b": -3.65, "field along c": 1.11, "mean": -1.14}}, "r²SCAN with spin–orbit coupling": {"equal_mean_free_paths": {"field along a": 0.304, "field along b": -1.5, "field along c": 1.06, "mean": -0.048}, "equal_relaxation_times": {"field along a": -0.561, "field along b": -2.92, "field along c": 0.928, "mean": -0.851}}}, "its_mean_for_equal_paths": {"sign": "It's within 0.05e-10 m³/C of zero in at least one method, so its sign is unsure.", "range_across_methods_1e-10_m3_C": 1.58, "as_percent_of_their_mean_size": 190.0}, "from_that_mean": {"r²SCAN": {"sign": "as of electrons", "Hall_density_1e22_per_cm3": 6.18, "Hall_density_per_atom": 1.49}, "PBEsol": {"sign": "as of electrons", "Hall_density_1e22_per_cm3": 3.83, "Hall_density_per_atom": 0.923}, "LAK": {"sign": "as of electrons", "Hall_density_1e22_per_cm3": 7.71, "Hall_density_per_atom": 1.86}, "HSE06": {"sign": "as of electrons", "Hall_density_1e22_per_cm3": 9.51, "Hall_density_per_atom": 2.29}}, "by_band_in_r²SCAN_for_equal_paths": {"about": "The bands near the Fermi level, upwards in energy, but for those with next to no part. Two that a screw axis sticks together on a face of the zone count as one.", "bands": [{"percent_of_the_conductivity": 13.5, "part_of_the_mean_Hall_coefficient_1e-10_m3_C": 0.527}, {"percent_of_the_conductivity": 86.5, "part_of_the_mean_Hall_coefficient_1e-10_m3_C": -1.54}]}, "magnetoresistance": {"about": "The rise of the resistivity in a field, in % and to no finer than 0.001, for equal paths. It depends only on the field times the path. A mean is over fields and currents along x, y and z. These values have no lab check.", "transverse_mean": {"r²SCAN": {"100 T nm": 1.1, "1000 T nm": 34.0}, "PBEsol": {"100 T nm": 1.1, "1000 T nm": 36.0}, "LAK": {"100 T nm": 1.0, "1000 T nm": 33.0}, "HSE06": {"100 T nm": 1.0, "1000 T nm": 33.0}, "r²SCAN with spin–orbit coupling": {"100 T nm": 0.95, "1000 T nm": 33.0}}, "longitudinal_mean": {"r²SCAN": {"100 T nm": 0.96, "1000 T nm": 19.0}, "PBEsol": {"100 T nm": 0.88, "1000 T nm": 18.0}, "LAK": {"100 T nm": 0.98, "1000 T nm": 19.0}, "HSE06": {"100 T nm": 1.2, "1000 T nm": 20.0}, "r²SCAN with spin–orbit coupling": {"100 T nm": 0.93, "1000 T nm": 19.0}}, "in_r²SCAN_at_100_T_nm": {"field along x": {"current along x": 0.026, "current along y": 0.021, "current along z": 2.0}, "field along y": {"current along x": 0.069, "current along y": 0.11, "current along z": 1.0}, "field along z": {"current along x": 1.3, "current along y": 1.9, "current along z": 2.8}}}, "Fermi_surface": {"r²SCAN": {"rho_lambda_1e-16_ohm_m2": {"along a": 9.25, "along b": 13.4, "along c": 662.0, "mean": 16.3}, "mean_speed_1e5_m_s": 9.03, "ballistic_conductance_1e15_S_m2": {"(001)": 0.0585, "(100)": 0.604, "(010)": 0.451, "(110)": 0.635, "(101)": 0.553, "(011)": 0.398, "(111)": 0.6}}, "PBEsol": {"rho_lambda_1e-16_ohm_m2": {"along a": 9.21, "along b": 13.3, "along c": 546.0, "mean": 16.1}, "mean_speed_1e5_m_s": 8.68, "ballistic_conductance_1e15_S_m2": {"(001)": 0.0644, "(100)": 0.609, "(010)": 0.456, "(110)": 0.64, "(101)": 0.558, "(011)": 0.402, "(111)": 0.605}}, "LAK": {"rho_lambda_1e-16_ohm_m2": {"along a": 9.29, "along b": 13.5, "along c": 727.0, "mean": 16.4}, "mean_speed_1e5_m_s": 9.28, "ballistic_conductance_1e15_S_m2": {"(001)": 0.0559, "(100)": 0.601, "(010)": 0.449, "(110)": 0.632, "(101)": 0.55, "(011)": 0.396, "(111)": 0.597}}, "HSE06": {"rho_lambda_1e-16_ohm_m2": {"along a": 9.14, "along b": 13.5, "along c": 917.0, "mean": 16.3}, "mean_speed_1e5_m_s": 11.1, "ballistic_conductance_1e15_S_m2": {"(001)": 0.0488, "(100)": 0.61, "(010)": 0.443, "(110)": 0.639, "(101)": 0.558, "(011)": 0.39, "(111)": 0.604}}, "r²SCAN with spin–orbit coupling": {"rho_lambda_1e-16_ohm_m2": {"along a": 9.46, "along b": 13.7, "along c": 586.0, "mean": 16.6}, "mean_speed_1e5_m_s": 8.68, "ballistic_conductance_1e15_S_m2": {"(001)": 0.0616, "(100)": 0.59, "(010)": 0.442, "(110)": 0.621, "(101)": 0.541, "(011)": 0.389, "(111)": 0.587}}}, "at_0_K": {"Hall_coefficient_1e-10_m3_C": {"r²SCAN": {"equal_mean_free_paths": {"field along a": -1.36, "field along b": -2.81, "field along c": 1.03, "mean": -1.05}, "equal_relaxation_times": {"field along a": -4.01, "field along b": -4.35, "field along c": 1.21, "mean": -2.38}}}, "largest_change_of_a_component_with_finer_meshes_and_sheets_in_r²SCAN": {"equal_mean_free_paths": {"1e-10_m3_C": 0.008, "percent_of_the_largest_component": 0.3}, "equal_relaxation_times": {"1e-10_m3_C": 0.037, "percent_of_the_largest_component": 0.8}}}, "copper_calculated_likewise": {"Hall_coefficient_at_295_K_1e-10_m3_C": {"with_the_phonons'_scattering": {"r²SCAN": -0.399, "PBEsol": -0.389, "RPBE": -0.477}, "equal_mean_free_paths": {"r²SCAN": -0.357, "PBEsol": -0.358, "LAK": -0.35, "HSE06": -0.375}, "equal_relaxation_times": {"r²SCAN": -0.452, "PBEsol": -0.453, "LAK": -0.444, "HSE06": -0.472}}, "transverse_magnetoresistance_at_100_T_nm_percent": {"r²SCAN": 0.027, "PBEsol": 0.027, "LAK": 0.027, "HSE06": 0.028}}, "structure_in_r²SCAN": {"conventional_cell": {"lengths_A": [3.2949, 3.9792, 7.3444], "angles_deg": [90.0, 90.0, 90.0]}, "primitive_vectors_A": [[3.2949, 0.0, 0.0], [0.0, 3.9792, 0.0], [0.0, 0.0, 7.3444]], "fractional_sites": [["Cu", 0.0, 0.0, 0.0312], ["Cu", 0.5, 0.5, 0.9688], ["Te", 0.0, 0.5, 0.2573], ["Te", 0.5, 0.0, 0.7427]]}, "notes_on_the_results": {"doubts": ["In HSE06 the program warned of a possible lower state, with a gap or unpaired spins, though true metals can get that warning too. None was searched for.", "Its lattice has imaginary harmonic phonons at 295 K in r²SCAN, PBEsol and RPBE, of up to 4.9i meV. Whether the real crystal keeps this structure wasn't calculated. In r²SCAN and RPBE the program warned that its phonons hadn't converged with their meshes.", "In r²SCAN its ρλ differs 72-fold between directions, so a polycrystal's Hall coefficient can lie far from this mean.", "In r²SCAN, PBEsol, LAK, HSE06 and r²SCAN with spin–orbit coupling it conducts so poorly in some direction that the Hall components with the current or the Hall voltage along it, and so their mean, may be numerically unsure."]}, "run_times": ["r²SCAN relaxation of the crystal, with a search for lower electronic states, in our DFT code (4 atoms): 57 s on 32 vCPUs (AMD EPYC).", "r²SCAN Fermi sheets at 295 K, with their orbits in a magnetic field, in our DFT code (4 atoms): 95 s on 16 vCPUs (Intel Xeon).", "r²SCAN Fermi sheets at 0 K, with their orbits in a magnetic field, in our DFT code, 2 runs (4 atoms): 31 to 44 s each on 16 vCPUs (Intel Xeon).", "PBEsol Fermi sheets at 295 K, with their orbits in a magnetic field, in our DFT code (4 atoms): 80 s on 16 vCPUs (Intel Xeon).", "LAK Fermi sheets at 295 K, with their orbits in a magnetic field, in our DFT code (4 atoms): 90 s on 16 vCPUs (AMD EPYC 9755).", "HSE06 Fermi sheets at 295 K, with their orbits in a magnetic field, in our DFT code (4 atoms): 80 s on 16 vCPUs (AMD EPYC).", "r²SCAN with spin–orbit coupling Fermi sheets at 295 K, with their orbits in a magnetic field, in our DFT code (4 atoms): 73 s on 16 vCPUs (AMD EPYC).", "r²SCAN phonons and their Hall coefficient, in our DFT code (4 atoms): 1,544 s on 32 vCPUs (Intel Xeon).", "PBEsol relaxation of the crystal, with a search for lower electronic states, in our DFT code (4 atoms): 100 s on 32 vCPUs (AMD EPYC).", "PBEsol phonons and their Hall coefficient, in our DFT code (4 atoms): 571 s on 32 vCPUs (AMD EPYC).", "RPBE relaxation of the crystal, with a search for lower electronic states, in our DFT code (4 atoms): 337 s on 32 vCPUs (Intel Xeon).", "RPBE phonons and their Hall coefficient, in our DFT code (4 atoms): 688 s on 32 vCPUs (AMD EPYC).", "r²SCAN Fermi sheets at 295 K, for the sum over their triangles, in our DFT code (4 atoms): 117 s on 16 vCPUs (Intel Xeon).", "PBEsol Fermi sheets at 295 K, for the sum over their triangles, in our DFT code (4 atoms): 114 s on 16 vCPUs (Intel Xeon).", "LAK Fermi sheets at 295 K, for the sum over their triangles, in our DFT code (4 atoms): 73 s on 16 vCPUs (AMD EPYC).", "HSE06 Fermi sheets at 295 K, for the sum over their triangles, in our DFT code (4 atoms): 271 s on 16 vCPUs (Intel Xeon).", "r²SCAN with spin–orbit coupling Fermi sheets at 295 K, for the sum over their triangles, in our DFT code (4 atoms): 148 s on 16 vCPUs (AMD EPYC).", "r²SCAN Fermi sheets at 0 K, for the sum over their triangles, in our DFT code (4 atoms): 24 s on 16 vCPUs (AMD EPYC)."]}